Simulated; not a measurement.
{"formula": "SrCaAu4", "space_group": "Immm", "property": "plasma frequency and Fermi velocity", "method": {"name": "r²SCAN", "program": "The DFT code and BoltzTraP2 26.3.1", "known_error": "In our tests on 28 metals, its plasma frequencies missed the measured ones by 13% in the median and were mostly too high, most of all in the magnets Fe and FeSn, at 1.7 and 2.6 times the measured."}, "notes": ["BoltzTraP2 interpolated the bands from 1619 irreducible k-points. The sums over the Fermi surface are at 300 K, without spin–orbit coupling. The plasma frequency is Drude's, unscreened. All electrons are taken to have one mean free path λ, which isn't calculated. Correlations that make electrons heavier are left out."], "structure": {"cell": {"a": 4.587, "b": 7.494, "c": 8.386}, "sites": [["Sr", "2a", 0, 0, 0], ["Ca", "2d", 0.5, 0, 0.5], ["Au", "8l", 0, 0.2265, 0.3369]], "relaxed_in": "r²SCAN", "starting_structure": "a calculated one from the Alexandria database"}, "values": {"plasma_frequency_eV": 5.06, "rms_fermi_velocity_1e5_m_per_s": 9.1, "resistivity_times_mean_free_path_1e-16_ohm_m2": 18.2, "lowest_plasma_frequency_eV": 4.19, "highest_plasma_frequency_eV": 5.67, "resistivity_times_mean_free_path_along_best_axis_1e-16_ohm_m2": 14.7, "resistivity_times_mean_free_path_along_worst_axis_1e-16_ohm_m2": 26.6}, "ground_state": {"method": "r²SCAN", "program": "dft", "energy_above_hull_meV_per_atom": 15, "magnetic_order": "none"}, "notes_on_the_results": {"notes": ["The plasma frequency is 5.67 eV along c, 5.22 along a and 4.19 along b, with a root mean square of 5.06. On their own k-mesh, these sums have 0.28 states per eV and atom at the Fermi level.", "The resistivity times λ is 14.7 × 10⁻¹⁶ Ω m² along c, 17.1 along a and 26.6 along b, with a harmonic mean of 18.2.", "The remaining notes are on the crystal's structure and ground state.", "Another structure of this formula, one built by analogy with a form of BaCaAu₄, in space group P6/mmm, lies 10 meV per atom below the crystal."]}, "run_times": {"this_property": ["r²SCAN single point with band energies (6 atoms, 360 k-points, bands at 98 k-points): 19 s on 4 vCPUs (AMD EPYC).", "r²SCAN single point with band energies, 7 runs (6 atoms, 360 k-points): from 10 s (bands at 320 k-points) to 18 s (bands at 809 k-points) on 16 vCPUs (AMD EPYC), summing to 94 s.", "BoltzTraP2, band interpolation and Boltzmann transport, 4 runs (6 atoms, 4 bands): from 8 s (98 irreducible k-points) to 19 s (1,619 irreducible k-points) on 4 vCPUs (Intel Xeon), summing to 48 s.", "Together these used 30 vCPU-minutes."]}}